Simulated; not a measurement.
{"material": "amorphous La₄₀Al₃₈Ge₂₂ oxide", "nominal_atomic_percent": {"Al": 14.56, "Ge": 8.43, "La": 15.33, "O": 61.69}, "how_its_cells_were_made": "The learned potential PET-MAD-S 1.6 cooled 6 melts of about 100 atoms (starting temperature 3500 to 4400 K) at 77 to 96 K/ps, with its pressure corrected to DFT's, to 45% of their starting temperature, and then to 300 K in a few ps. VASP, in r²SCAN+rVV10 without spin, then relaxed each glass's atoms and volume at 0 K. Springs kept the hot anions from pairing. So fast a quench leaves more disorder than a real glass has, and the composition may really crystallise or unmix.", "cell": "Number 4 of 6. One cell's values scatter about the glass's.", "atoms_in_the_cell": {"Al": 15, "Ge": 9, "La": 15, "O": 63}, "structure": {"method": "A learned potential's quench, last relaxed in r²SCAN+rVV10 by our DFT code.", "cubic_cell_side_angstrom": 11.436, "positions_angstrom": {"Al": [[3.51, 3.73, 1.57], [6.15, 4.76, 7.67], [8.29, 8.91, 2.04], [5.55, 10.47, 1.0], [7.62, 6.78, 4.17], [8.95, 0.35, 6.96], [3.24, 8.69, 11.05], [8.75, 3.45, 6.49], [4.36, 2.58, 6.52], [1.9, 6.71, 1.79], [4.13, 0.81, 3.05], [6.27, 4.12, 4.63], [7.34, 11.36, 10.33], [2.73, 7.72, 4.44], [10.6, 3.78, 4.09]], "Ge": [[7.15, 5.61, 10.54], [8.47, 8.06, 6.22], [10.2, 10.24, 4.59], [10.86, 2.14, 1.59], [4.0, 3.18, 9.53], [10.31, 0.23, 9.67], [10.94, 5.49, 8.24], [1.81, 10.69, 5.13], [5.99, 11.39, 7.41]], "La": [[1.25, 4.62, 10.83], [9.75, 6.0, 1.13], [2.46, 4.04, 4.43], [6.49, 2.65, 1.13], [9.59, 8.51, 9.64], [2.59, 0.78, 11.19], [9.23, 3.22, 9.81], [0.17, 9.85, 1.33], [3.06, 6.34, 7.91], [5.19, 9.78, 4.82], [5.3, 6.78, 1.82], [7.98, 1.07, 3.84], [5.85, 8.37, 9.18], [11.31, 6.62, 5.07], [0.81, 2.26, 7.33]], "O": [[2.59, 5.13, 2.23], [10.0, 8.87, 5.67], [7.68, 9.68, 10.09], [6.35, 0.49, 8.99], [2.36, 6.33, 5.46], [2.66, 2.68, 6.27], [9.18, 1.73, 1.97], [5.34, 6.3, 7.68], [9.79, 10.86, 8.18], [5.08, 4.46, 1.38], [5.3, 9.78, 7.27], [7.13, 4.15, 6.29], [10.97, 7.06, 7.54], [8.81, 2.0, 7.49], [4.72, 3.79, 5.3], [10.48, 5.38, 9.93], [9.8, 0.28, 5.39], [10.89, 10.31, 10.54], [11.25, 1.67, 9.45], [1.14, 0.16, 6.4], [5.71, 6.49, 10.86], [7.25, 4.65, 9.05], [2.02, 9.88, 0.01], [1.1, 4.75, 8.29], [2.41, 3.0, 0.45], [6.57, 9.32, 1.93], [9.66, 8.6, 0.94], [2.67, 2.1, 9.1], [8.33, 6.87, 10.64], [10.33, 5.35, 3.33], [0.41, 10.27, 3.98], [10.73, 3.47, 0.4], [8.82, 0.93, 10.36], [6.65, 0.29, 0.44], [9.15, 10.09, 3.18], [4.95, 3.43, 7.98], [3.09, 11.34, 4.14], [7.21, 8.36, 5.0], [4.13, 0.04, 1.47], [9.25, 3.03, 4.89], [2.52, 9.12, 5.51], [9.86, 4.28, 7.57], [8.11, 7.22, 2.56], [3.33, 7.98, 9.43], [0.4, 0.77, 1.06], [8.83, 6.48, 5.46], [3.2, 7.48, 0.91], [4.29, 7.93, 3.72], [1.4, 7.58, 3.24], [3.41, 4.8, 9.76], [4.91, 2.41, 10.78], [6.79, 2.95, 3.46], [8.04, 8.14, 7.84], [3.7, 2.49, 2.83], [0.56, 6.52, 0.7], [6.33, 5.71, 3.93], [7.87, 4.38, 0.18], [0.3, 4.26, 5.38], [4.98, 0.98, 6.45], [7.42, 11.22, 6.33], [5.73, 0.26, 3.58], [0.17, 2.77, 3.07], [4.84, 9.48, 11.15]]}}, "density": {"method": "The volume that VASP's r²SCAN+rVV10 gave after the learned potential's quench.", "known_error": "It was 4% from the measured density (root mean square) in 45 oxide glasses and dense films.", "g_per_cm3": 4.61}, "thermal_conductivity": {"method": "Calculated by the harmonic theory of Allen and Feldman, in r²SCAN+rVV10 without spin, by our plane-wave PAW DFT code. That relaxed the cell's atoms again at its volume, to 0.003 eV/Å, and found its force constants by perturbation theory, at 500 eV and Γ. They were interpolated to 4×4×4 wavevectors, with the long-ranged forces of the Born charges. A mode's diffusivity sums its couplings to the others by the heat flux, and we gave that sum's delta function a Gaussian's standard deviation of 1.1 meV, which is four spacings of the lower half of the modes. The modes have Bose–Einstein statistics, and the structure is frozen at every temperature. Anharmonicity, the long free paths of sound waves, any electrons' heat and a film's interfaces are left out.", "known_error": "It usually reads low, and it failed its check on films. For about 55 bulk oxide glasses at room temperature, it gave a median 0.8 of the measured value, and 0.65 to 1.1 for eight in ten. About a quarter of those were measured as diffusivities, which we multiplied by our own heat capacities. For 19 oxide and nitride films the median was 0.8 too, but that range was 0.5 to 1.6, and it predicted the changes between one laboratory's films no better than assuming none. In–Zn and In–Ga–Zn oxides read 0.45 to 0.75, and no oxide of Hf or Zr could be checked. Other temperatures are nearly unchecked, and the cold values can be much lower still, as Si₃N₄'s was at 100 K.", "at_300_k_w_per_m_k": 0.677, "along_x_y_and_z_at_300_k_w_per_m_k": [0.662, 0.703, 0.667], "by_temperature_w_per_m_k": {"100 K": 0.377, "150 K": 0.499, "200 K": 0.58, "250 K": 0.637, "300 K": 0.677, "400 K": 0.729, "500 K": 0.758, "600 K": 0.776}}, "dielectric_response": {"method": "Perturbation theory in r²SCAN+rVV10 by our DFT code, on a shifted 2×2×2 mesh, with the ions' part from the harmonic modes at Γ. One soft mode can dominate that part in a cell.", "known_error": "These weren't themselves checked against measurements. In 356 oxide cells both constants were a median 2% above those of a method in VASP, whose static constant erred by about 25% against measured oxides. That one was 1.6 to 1.8 times too high for five of nine films with much La or Zr, and only 0.4 to 0.6 of the four highest measured constants, those of Nb₂O₅, SrTa₂O₆, LaLuO₃ and a bismuth borate.", "electronic_dielectric_constant": 3.27, "static_dielectric_constant": 12.0, "mean_born_charges_e": {"Al": 2.68, "Ge": 3.16, "La": 3.99, "O": -2.04}}, "run_times": ["r²SCAN+rVV10 relaxation, perturbation theory with a field and Allen–Feldman sums in our DFT code (102 atoms): 693 s on 16 vCPUs (AMD EPYC)."]}